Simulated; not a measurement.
{"formula": "TaCo6Ga5", "space_group": "Cmmm", "property": "magnetic ground state among collinear orders", "method": {"name": "r²SCAN", "program": "dft", "known_error": "On metals of V to Ni other than oxides and halides in our tests, it told rightly whether a magnet has a net moment or is an antiferromagnet in 82 of 96, made strong magnets' net moments 14% too large on average, and gave moments to 13 of 22 that have no magnetic order. Its competing phases and elements may have used any of our builds. Put on one zero, their energies agreed within 0.13 meV per atom in nine of ten, but about one magnetic run in fifty ended in another state."}, "notes": ["The moments are spins alone, and a site's is that within a sphere whose radius is about 0.4 of its atom's shortest bond.", "A label such as Co1 counts that element's sites, in the structure's order.", "The values with spin–orbit coupling rest on a further run, with no atom moved and the spins started along c. All the others leave it out.", "r²SCAN puts the magnetic metals Cr, Fe and Co too low in energy beside many of their compounds, so one that has been made can seem unstable, most of all where that element is among its competing phases.", "Plain r²SCAN's moments in the antiferromagnetic metals that we tested were about right where the measured ones are large, but 1 to 2 μB too high where those are about 2 μB or less. Plain r²SCAN also gives moments, small or large, to many metals that have no magnetic order."], "caution": "Some of these results are doubtful; see the notes after them.", "values": {"magnetic_order": "antiferromagnetic", "kind_of_order_is_decided_in_this_method": true, "net_moment_μB_per_formula_unit": 0.0, "site_moments_μB": {"Co1": [0.96, -0.96], "Co2": [0.96, -0.96]}, "with_spin_orbit": {"sizes_of_spin_moments_μB": {"Co": 0.96}}, "without_it_on_the_same_k_points": {"sizes_of_spin_moments_μB": {"Co": 0.96}}, "list_of_orders": [{"order": "parallel spins (0.8 μB on Co)", "energy_meV_per_magnetic_atom": 0}, {"order": "the ground state's order (spins opposed in all of the Co1–Co1 pairs at 2.82 Å, 1/3 of the Co2–Co2 pairs at 2.86 Å, none of the Co1–Co2 pairs at 2.91 Å and all of the Co2–Co2 pairs at 2.92 Å)", "energy_meV_per_magnetic_atom": 3.5}, {"order": "spins opposed in none of the Co1–Co1 pairs at 2.82 Å, none of the Co2–Co2 pairs at 2.86 Å, none of the Co1–Co2 pairs at 2.91 Å and all of the Co2–Co2 pairs at 2.92 Å", "energy_meV_per_magnetic_atom": 5.6}]}, "structure": {"cell": {"a": 4.142, "b": 12.447, "c": 5.666}, "sites": [["Ta", "2a", 0, 0, 0], ["Co", "4l", 0, 0.5, 0.2568], ["Co", "8n", 0, 0.1681, 0.252], ["Ga", "2d", 0, 0, 0.5], ["Ga", "4i", 0, 0.3344, 0], ["Ga", "4j", 0, 0.3334, 0.5]], "relaxed_in": "r²SCAN", "starting_structure": "a calculated one from the Alexandria database"}, "ground_state": {"method": "r²SCAN", "program": "dft", "energy_above_hull_meV_per_atom": 22}, "notes_on_the_results": {"notes": ["By their coarse meshes of k-points, the list's energies can be several meV off.", "Spins are opposed in all of the Co1–Co1 pairs at 2.76 Å and in all of the Co2–Co2 pairs at 2.81 Å. The spins form alternating (001) layers, 2.9 Å apart.", "This is the lowest state found from 40 collinear starts. The list's distances and energies, per Co, are from rougher runs with fewer k-points, on the structure relaxed from parallel spins. With the two compared states relaxed and with the full k-points, this state lies 4.5 meV per Co below parallel spins. The list leaves out further states, from +6.8 up."]}}